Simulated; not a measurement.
{"formula": "Ca5Rh2Sn", "space_group": "I4/mcm", "property": "relaxed structure and formation energy", "method": {"name": "r²SCAN", "program": "dft", "known_error": "On alloys and other crystals with few anions or none in our tests, it missed measured formation enthalpies by 0.05 eV per atom and volumes by 1.5% on average. Its competing phases and elements may have used any of our builds. Put on one zero, their energies agreed within 0.13 meV per atom in nine of ten, but about one magnetic run in fifty ended in another state."}, "notes": ["A learned potential took the relaxation's first steps, and DFT finished it. No distortion of lower symmetry was looked for, except any that an order of spins or orbitals brings, so the crystal may be unstable against one.", "The values with spin–orbit coupling rest on a further run, with no atom moved. All the others leave it out.", "The hull is built from a list of measured and predicted phases of these elements, in the same method. Most of those were relaxed by a learned potential and then loosely by DFT, which in a few left the potential's cell as it was.", "In our tests the cohesive energies of 22 transition metals missed by 0.4 eV per atom on average, and a compound carries its elements' errors in proportion.", "The states at the Fermi level are averaged over about 0.1 eV.", "A label such as Ca1 counts that element's sites, in the structure's order.", "The formation energy is relative to fcc Ca, fcc Rh and grey Sn.", "Our list of phases has no other structure of this formula, so none was compared.", "r²SCAN puts grey tin, the reference for Sn, about 0.1 eV per atom too far below white tin, the metal (against the real difference in Mehl et al., arXiv:2010.07168). So a metal's formation energy can be about 0.1 eV too high for each Sn atom, as our fit to measured intermetallics also finds, with a wide scatter. That changes its energy above the hull only where elemental Sn is a competing phase."], "values": {"formation_energy_eV_per_atom": -0.519, "energy_above_hull_meV_per_atom": 0, "cohesive_energy_eV_per_atom": 3.59, "band_gap_eV": 0.0, "states_at_fermi_level_per_eV_per_atom": 0.34, "unenhanced_sommerfeld_coefficient_mJ_per_K2_per_mol_of_atoms": 0.8, "density_g_per_cm3": 4.01, "volume_Å3_per_atom": 27.16, "magnetic_order": "none", "formation_energy_with_spin_orbit_eV_per_atom": -0.517, "band_gap_with_spin_orbit_eV": 0.0, "states_at_fermi_level_with_spin_orbit_per_eV_per_atom": 0.34, "dimensions_of_bonding": 3, "is_polar": false, "nearest_neighbours_Å": {"Rh–Rh": 2.62, "Ca–Rh": 2.94, "Ca–Sn": 3.34}, "neighbours": {"Ca1": "4 Rh at 3.07 Å, 8 Ca at 3.43 Å and 2 Sn at 3.66 Å", "Ca2": "3 Rh (1 at 2.94 and 2 at 3.00 Å), 2 Sn at 3.34 Å and 5 Ca at 3.43 to 3.86 Å", "Rh": "1 Rh at 2.62 Å and 8 Ca (2 at 2.94, 4 at 3.00 and 2 at 3.07 Å)", "Sn": "10 Ca (8 at 3.34 and 2 at 3.66 Å)"}, "lowest_mixture_of_other_formulas": [{"formula": "Ca5Rh2", "space_group": "C2/c", "share_of_atoms": 0.438, "formation_energy_eV_per_atom": -0.333, "structure_is_from": "Alexandria"}, {"formula": "Ca2Sn", "space_group": "Pnma", "share_of_atoms": 0.375, "formation_energy_eV_per_atom": -0.766, "structure_is_from": "the Materials Project"}, {"formula": "CaRh2", "space_group": "P6_3/mmc", "share_of_atoms": 0.188, "formation_energy_eV_per_atom": -0.448, "structure_is_by_analogy": true}], "energy_above_that_mixture_meV_per_atom": -2}, "structure": {"cell": {"a": 7.705, "c": 14.638}, "sites": [["Ca", "4c", 0, 0, 0], ["Ca", "16l", 0.1749, 0.6749, 0.1307], ["Rh", "8h", 0.3797, 0.8797, 0], ["Sn", "4a", 0, 0, 0.25]], "relaxed_in": "r²SCAN", "before_relaxation": {"source": "a guess, made by putting other elements into another crystal's structure, and relaxing or resizing it with learned potentials", "space_group": "I4/mcm", "cell": {"a": 7.682, "c": 14.701}, "sites": [["Ca", "4c", 0, 0, 0], ["Ca", "16l", 0.1741, 0.6741, 0.1333], ["Rh", "8h", 0.382, 0.882, 0], ["Sn", "4a", 0, 0, 0.25]]}}, "notes_on_the_results": {"notes": ["The relaxed crystal is itself among the listed phases, one built by analogy with a form of Ca₅Pt₂Sn.", "No lower state came from starting with parallel or opposed spins. The relaxation ended with a net 0.17 μB in its cell of 16 atoms, which counts as only a trace, so the final run had no spin."]}, "run_times": {"relaxation_and_ground_state": ["The learned potential PET-MAD, first guess at the structure, which DFT may not use (16 atoms): 9 s on 4 vCPUs (Intel Xeon).", "r²SCAN single point, 6 runs (16 atoms): from 11 s (75 k-points, light settings) to 40 s (75 k-points, spin-polarised, light settings) on 4 vCPUs (AMD EPYC), summing to 2.2 min.", "r²SCAN single point, 5 runs (spin-polarised, light settings): from 19 s to 49 s (both of those: 16 atoms, 75 k-points) on 16 vCPUs (AMD EPYC), summing to 2.5 min.", "r²SCAN relaxation, 2 runs (16 atoms, 5×5×5 k-mesh, spin-polarised, 6 steps): 44 to 64 s each on 16 vCPUs (AMD EPYC).", "r²SCAN single point with band energies (16 atoms, 5×5×5 k-mesh, bands at 70 k-points): 15 s on 16 vCPUs (AMD EPYC).", "r²SCAN single point with density of states (16 atoms, 75 k-points, 600-point k-mesh for the density of states): 16 s on 16 vCPUs (AMD EPYC).", "r²SCAN+SOC single point with density of states (16 atoms, 75 k-points, 600-point k-mesh for the density of states): 47 s on 16 vCPUs (AMD EPYC).", "Together these used 99 vCPU-minutes."]}}